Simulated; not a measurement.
{"formula": "La3Mg3Al8", "space_group": "Immm", "property": "relaxed structure and formation energy", "method": {"name": "r²SCAN", "program": "dft", "known_error": "On alloys and other crystals with few anions or none in our tests, it missed measured formation enthalpies by 0.05 eV per atom and volumes by 1.5% on average. Its competing phases and elements may have used any of our builds. Put on one zero, their energies agreed within 0.13 meV per atom in nine of ten, but about one magnetic run in fifty ended in another state."}, "notes": ["A learned potential took the relaxation's first steps, and DFT finished it. No distortion of lower symmetry was looked for, except any that an order of spins or orbitals brings, so the crystal may be unstable against one.", "The hull is built from a list of measured and predicted phases of these elements, in the same method. Most of those were relaxed by a learned potential and then loosely by DFT, which in a few left the potential's cell as it was.", "The states at the Fermi level are averaged over about 0.1 eV.", "A label such as La1 counts that element's sites, in the structure's order.", "The formation energy is relative to double hcp La, hcp Mg and fcc Al.", "Our list of phases has no other structure of this formula, so none was compared."], "structure": {"cell": {"a": 4.503, "b": 10.101, "c": 13.848}, "sites": [["La", "2a", 0, 0, 0], ["La", "4i", 0, 0, 0.3016], ["Mg", "2d", 0.5, 0, 0.5], ["Mg", "4h", 0, 0.2074, 0.5], ["Al", "8l", 0, 0.2738, 0.1463], ["Al", "8l", 0, 0.3679, 0.3372]], "relaxed_in": "r²SCAN", "before_relaxation": {"source": "a calculated one from the Alexandria database", "space_group": "Immm", "cell": {"a": 4.5, "b": 10.145, "c": 13.83}, "sites": [["La", "2a", 0, 0, 0], ["La", "4i", 0, 0, 0.3027], ["Mg", "2d", 0.5, 0, 0.5], ["Mg", "4h", 0, 0.2078, 0.5], ["Al", "8l", 0, 0.2736, 0.1471], ["Al", "8l", 0, 0.3687, 0.3375]]}}, "values": {"formation_energy_eV_per_atom": -0.378, "energy_above_hull_meV_per_atom": 13, "cohesive_energy_eV_per_atom": 3.64, "band_gap_eV": 0.0, "states_at_fermi_level_per_eV_per_atom": 0.41, "unenhanced_sommerfeld_coefficient_mJ_per_K2_per_mol_of_atoms": 0.97, "density_g_per_cm3": 3.72, "volume_Å3_per_atom": 22.5, "magnetic_order": "none", "dimensions_of_bonding": 3, "is_polar": false, "nearest_neighbours_Å": {"Al–Al": 2.67, "Mg–Al": 2.78, "La–Al": 3.25}, "neighbours": {"La1": "12 Al (4 at 3.43 and 8 at 3.45 Å) and 4 Mg at 3.72 Å", "La2": "10 Al (4 at 3.25, 4 at 3.29 and 2 at 3.50 Å) and 4 Mg (2 at 3.46 and 2 at 3.55 Å)", "Mg1": "4 Al at 3.05 Å, 4 Mg at 3.08 Å and 4 La at 3.55 Å [cuboctahedron]", "Mg2": "6 Al (2 at 2.78 and 4 at 3.03 Å), 2 Mg at 3.08 Å and 4 La (2 at 3.46 and 2 at 3.72 Å)", "Al1": "3 Al (2 at 2.68 and 1 at 2.81 Å), 3 Mg (2 at 3.03 and 1 at 3.05 Å) and 4 La (2 at 3.29, 1 at 3.43 and 1 at 3.50 Å)", "Al2": "4 Al (1 at 2.67, 2 at 2.68 and 1 at 2.81 Å), 1 Mg at 2.78 Å and 4 La (2 at 3.25 and 2 at 3.45 Å)"}, "lowest_mixture_of_other_formulas": [{"formula": "LaAl3", "space_group": "P6_3/mmc", "share_of_atoms": 0.571, "formation_energy_eV_per_atom": -0.481, "structure_is_from": "the Materials Project"}, {"formula": "LaAl2", "space_group": "Fd-3m", "share_of_atoms": 0.214, "formation_energy_eV_per_atom": -0.541, "structure_is_from": "the Materials Project"}, {"formula": "Mg", "share_of_atoms": 0.214}], "energy_above_that_mixture_meV_per_atom": 13}, "notes_on_the_results": {"notes": ["The relaxed crystal is itself among the listed phases, one from Alexandria.", "No lower state came from starting with parallel or opposed spins."]}, "run_times": {"relaxation_and_ground_state": ["The learned potential PET-MAD, first guess at the structure, which DFT may not use (14 atoms): 12 s on 4 vCPUs (AMD EPYC).", "r²SCAN single point, 4 runs (14 atoms): from 11 s (135 k-points, light settings) to 23 s (45 k-points, spin-polarised) on 4 vCPUs (AMD EPYC), summing to 63 s.", "r²SCAN single point, 9 runs: from 8 s (14 atoms, 288 k-points) to 19 s (28 atoms, 96 k-points, spin-polarised, light settings) on 16 vCPUs (AMD EPYC), summing to 1.9 min.", "r²SCAN relaxation (14 atoms, 135 k-points, 5 steps): 14 s on 16 vCPUs (AMD EPYC).", "r²SCAN single point with band energies (14 atoms, 135 k-points, bands at 148 k-points): 17 s on 16 vCPUs (AMD EPYC).", "Together these used 44 vCPU-minutes."]}}